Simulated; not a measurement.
{"formula": "CuGa5S8", "space_group": "P-42m", "property": "Seebeck coefficient against doping and temperature", "of": {"carriers": "electrons"}, "method": {"name": "Boltzmann equation at a constant relaxation time, on HSE06's bands with spin–orbit coupling, as our own script fitted them to its levels and r²SCAN's", "program": "The DFT code and BoltzTraP2 26.3.1", "known_error": "In our only tests with gaps over 1 eV in r²SCAN, on three oxides and TiCoSb, whose gaps reach 2.2 eV, it fell short of all 14 measured coefficients, typically by a third. Our checks add no k-points between the lines that a note describes, so a value can occasionally be off by several times what they show, above all where many bands cross near an edge, as in a supercell."}, "notes": ["Each mass is that of one parabolic band with as many electrons and the same conductivity or Seebeck coefficient.", "The values without an axis are for grains of all orientations side by side.", "While one sign of carrier conducts, the coefficient depends on how the relaxation time changes with energy, and not on its length. The second set of values has scattering in proportion to the density of states, which in doped crystals missed measurements by more, nearly always falling short, and sometimes had the wrong sign.", "Doping only moves the Fermi level in the static crystal's bands, which is crude at 10²¹ per cm³. Phonon drag and polarons are left out, and whether the crystal can be so doped or so heated isn't calculated.", "The remaining notes are on the crystal's structure and ground state.", "r²SCAN puts Cu's and Ag's filled d levels too high, so such a compound's gap is typically 0.6 to 1.1 eV too narrow, and can close."], "caution": "Some of these results are doubtful; see the notes after them.", "values": {"net_doping_per_cm3": [1e+18, 1e+19, 1e+20, 1e+21], "seebeck_coefficient_microvolt_per_K": {"300 K": [-309, -134, -56, null], "600 K": [-410, -223, -111, null], "900 K": [-491, -301, -160, null]}, "seebeck_coefficient_with_scattering_by_density_of_states_microvolt_per_K": {"300 K": [-262, -94, 11, null], "600 K": [-346, -158, -16, null], "900 K": [-399, -206, -49, null]}, "seebeck_coefficient_by_axis_microvolt_per_K": {"a": {"300 K": [-310, -134, -57, null], "600 K": [-411, -224, -112, null], "900 K": [-493, -303, -163, null]}, "c": {"300 K": [-309, -133, -54, null], "600 K": [-408, -221, -107, null], "900 K": [-486, -296, -153, null]}}, "conductivity_over_relaxation_time_1e18_per_ohm_m_s": {"300 K": [0.11, 1.1, 8.9, null], "600 K": [0.11, 1.0, 8.8, null], "900 K": [0.097, 0.95, 8.4, null]}, "conductivity_over_relaxation_time_by_axis_1e18_per_ohm_m_s": {"a": {"300 K": [0.12, 1.2, 9.5, null], "600 K": [0.11, 1.1, 9.4, null], "900 K": [0.1, 1.0, 9.1, null]}, "c": {"300 K": [0.1, 0.98, 7.7, null], "600 K": [0.094, 0.91, 7.6, null], "900 K": [0.085, 0.83, 7.2, null]}}, "fermi_level_above_the_conduction_band_bottom_eV": {"300 K": [-0.02, 0.06, 0.27, null], "600 K": [-0.11, 0.02, 0.25, null], "900 K": [-0.23, -0.04, 0.21, null]}, "conductivity_mass_in_electron_masses": {"300 K": [0.25, 0.26, 0.32, null], "600 K": [0.27, 0.27, 0.32, null], "900 K": [0.29, 0.3, 0.33, null]}, "seebeck_mass_in_electron_masses": {"300 K": [0.24, 0.24, 0.41, null], "600 K": [0.26, 0.27, 0.44, null], "900 K": [0.33, 0.34, 0.48, null]}, "highest_power_factor_over_relaxation_time_1e10_W_per_m_K2_s": {"300 K": 4.7, "600 K": 16, "900 K": 31}, "doping_at_that_power_factor_per_cm3": {"300 K": 3e+20, "600 K": 3e+20, "900 K": 5e+20}, "seebeck_coefficient_at_that_power_factor_microvolt_per_K": {"300 K": -47, "600 K": -79, "900 K": -94}, "with_a_coefficient_of_at_least_100_microvolt_per_K": {"highest_power_factor_over_relaxation_time_1e10_W_per_m_K2_s": {"300 K": 2.0, "600 K": 13, "900 K": 31}, "doping_at_that_power_factor_per_cm3": {"300 K": 1e+19, "600 K": 2e+20, "900 K": 4e+20}, "seebeck_coefficient_at_that_power_factor_microvolt_per_K": {"300 K": -129, "600 K": -101, "900 K": -100}}, "gap_of_these_bands_eV": 2.2}, "structure": {"cell": {"a": 5.2, "c": 10.667}, "sites": [["Cu", "1a", 0, 0, 0], ["Ga", "1b", 0.5, 0.5, 0.5], ["Ga", "4m", 0, 0.5, 0.2459], ["S", "4n", 0.24, 0.24, 0.3822], ["S", "4n", 0.2547, 0.2547, 0.876]], "relaxed_in": "r²SCAN", "starting_structure": "a calculated one, made by putting other elements into a structure from the Materials Project or the Crystallography Open Database and relaxing it with the learned potential PET-OMat"}, "ground_state": {"method": "r²SCAN", "program": "dft", "energy_above_hull_meV_per_atom": 6, "magnetic_order": "none"}, "notes_on_the_results": {"notes": ["The bands are r²SCAN's, corrected by a fit to HSE06's own levels at 36 k-points. Near the edges the fit misses a point that is left out of it by about 3 meV, on average.", "The bands have a gap of 2.20 eV, against a gap of 1.36 eV in r²SCAN with spin–orbit coupling.", "Within 0.3 eV of their bottom, the conduction bands have minima at Γ (one valley) and at M (one valley, shared by 2 bands, 0.26 eV higher). Valleys with a barrier of under 15 meV between them count as one. Where two bands cross, the interpolation can make the crossing look like a valley.", "The sums count the calculated bands' states within 1.2 eV of the band edges, with BoltzTraP2's limit on the Fermi function's argument (fd._FD_XMAX) set to 60. For the second set, our script finds the mean squared velocity at each energy in bins of 0.005 meV, on up to eight randomly shifted k-meshes.", "BoltzTraP2 interpolated the bands from 729 k-points that symmetry leaves distinct, and misses further points near the edges by about 1 meV. The crystal's lattice planes lie up to 10.7 Å apart, so each k-point near a band edge was put on a line of 16 across the zone, at right angles to those planes. As a check, the sums were repeated with lines of half as many, and with a Fourier series that is smoother from one line to the next, each time with other random shifts. That changes the given tables of Seebeck coefficients and conductivities by 2% or less, with a coefficient's size taken as at least 86 μV/K and at most 500.", "A null Seebeck coefficient at one doping is where the Fermi level would lie over 0.5 eV beyond the gap, which wasn't calculated.", "The highest power factor is sought among the dopings of 10¹⁷ to 10²¹ per cm³ that give the coefficient the carriers' own sign, and leave the Fermi level within 0.5 eV of the gap. At 300, 600 and 900 K its coefficient is under 100 μV/K in size, so the carriers' own conduction of heat would leave a poor thermoelectric.", "The remaining notes are on the crystal's structure and ground state.", "The crystal lies 6 meV per atom above another structure of this formula, one built by analogy with a form of CuIn₅Te₈, in space group C2."]}, "run_times": {"this_property": ["r²SCAN+SOC single point with band energies, 6 runs (14 atoms, 36 k-points): from 12 s (bands at 6 k-points) to 50 s (bands at 96 k-points) on 16 vCPUs (AMD EPYC), summing to 3.1 min.", "Gaussian-process model of a hybrid's correction to the bands, 3 runs: 2 to 4 s each on 4 vCPUs (Intel Xeon), summing to 8 s.", "HSE06+SOC single point with band energies, 2 runs (14 atoms, 16 k-points, light settings): 3.3 min (bands at 12 k-points) and 5.3 min (bands at 18 k-points) on 16 vCPUs (AMD EPYC).", "r²SCAN+SOC single point with band energies, 5 runs (14 atoms, 36 k-points): from 66 s (bands at 95 k-points) to 2.4 min (bands at 96 k-points) on 16 vCPUs (Intel Xeon), summing to 8.7 min.", "BoltzTraP2, band interpolation and Boltzmann transport, 3 runs (14 atoms, 20 bands): from 22 s (729 irreducible k-points) to 24 s (380 irreducible k-points) on 4 vCPUs (AMD EPYC), summing to 68 s.", "BoltzTraP2, band interpolation and search for valleys (14 atoms, 20 bands, 257 irreducible k-points): 3 s on 4 vCPUs (AMD EPYC).", "Together these used 5.5 vCPU-hours."]}}